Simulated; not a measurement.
{"formula": "Cs2Li4BiSb", "space_group": "Pmm2", "property": "spin–orbit splittings at the band edges", "method": {"name": "r²SCAN with spin–orbit coupling", "program": "dft", "known_error": "In our tests on 11 semiconductors with no atom heavier than tellurium, r²SCAN's split-off energies were typically 5% under the measured ones (in Carrier and Wei, arXiv:cond-mat/0403409), while its gaps are usually too narrow, and its spin splittings have had only one test against measurement (Sakano et al., arXiv:1205.3005)."}, "notes": ["The bands, and so the gap, were made self-consistent with spin–orbit coupling, with no atom moved.", "The remaining notes are on the crystal's structure and ground state.", "Without spin–orbit coupling, the gap in r²SCAN+rVV10 of a compound of Pb, Bi or Po can be far wider than the real one, as it is in PbTe and Bi₂Te₃.", "With spin–orbit coupling a gap in r²SCAN+rVV10 is usually too narrow, so it needn't be nearer the real one than the gap without."], "caution": "Some of these results are doubtful; see the notes after them.", "structure": {"cell": {"a": 4.842, "b": 7.527, "c": 7.05}, "sites": [["Cs", "1a", 0, 0, 0], ["Cs", "1d", 0.5, 0.5, 0.2033], ["Li", "2g", 0, 0.1843, 0.5167], ["Li", "2h", 0.5, 0.3096, 0.6789], ["Bi", "1b", 0, 0.5, 0.7445], ["Sb", "1c", 0.5, 0, 0.4604]], "relaxed_in": "r²SCAN+rVV10", "starting_structure": "a calculated one from the Open Quantum Materials Database"}, "values": {"r²SCAN_gap_without_the_coupling_eV": 1.04, "r²SCAN_gap_with_the_coupling_eV": 0.86, "valence_top_at": "Γ", "conduction_bottom_at": "Γ", "valence_spin_splitting_meV": 0, "valence_spin_splitting_coefficient_α_eV_Å": 0.12, "conduction_spin_splitting_meV": 0, "conduction_spin_splitting_coefficient_α_eV_Å": 0.15}, "ground_state": {"method": "r²SCAN+rVV10", "program": "dft", "energy_above_hull_meV_per_atom": 0, "magnetic_order": "none"}, "notes_on_the_results": {"notes": ["Without the coupling, the valence edge at Γ has three levels within 853 meV. With it, the second pair of levels there lies 584 meV lower than the first, and the third 1.01 eV lower. The closest fit to one threefold level has a split-off energy of 439 meV. That doesn't count as a value, since levels so far apart may be unrelated, and fit by chance.", "Without the coupling, the conduction edge isn't a threefold level that lies clear of the other bands, so it gets no split-off energy.", "Spins at the valence edge: the band's two branches lie within 1 meV of each other. Near Γ they part by 2αk, with a linear coefficient α of 0.12 eV Å along [1 0 0] and next to nothing across it. The spins keep mostly to one axis, along [0 1 0]. Their component along it makes up 100% of their squared length, with each direction of k weighted by its splitting squared. Rashba's pattern makes up 46% of the spins' squared length, with the same weights.", "Spins at the conduction edge: the band's two branches lie within 1 meV of each other. Near Γ they part by 2αk, with a linear coefficient α of 0.15 eV Å along [1 0 0], 0.06 along [0 1 0], and next to nothing at right angles to both. The spins mix Rashba's pattern with Dresselhaus's. Their component along any one axis makes up at most 87% of their squared length, with each direction of k weighted by its splitting squared. Rashba's pattern makes up 84% of the spins' squared length, with the same weights."]}, "run_times": {"this_property": ["r²SCAN single point, 2 runs (8 atoms): 6 s (144 k-points) and 14 s (54 k-points) on 4 vCPUs.", "r²SCAN single point with band energies, 2 runs (8 atoms, 54 k-points): 8 s (bands at 48 k-points) and 12 s (bands at 4 k-points) on 4 vCPUs.", "r²SCAN+SOC single point with band energies (8 atoms, 54 k-points, with a search for the band edges over many further k-points): 30 s on 16 vCPUs (Intel Xeon).", "Together these used 11 vCPU-minutes."]}}